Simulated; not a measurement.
{"formula": "Mo6Co6C", "space_group": "Fd-3m", "property": "electric field gradients and quadrupole couplings", "method": {"name": "r²SCAN", "program": "dft", "known_error": "In our tests on 74 crystals, none a known magnet or with a U, 83 quadrupole couplings lay typically 10% from the measured ones, but small ones can be far off, and in four salts with nearly degenerate d orbitals Fe's Mössbauer splittings were mostly 1.6 to 3 times too large."}, "notes": ["The gradients are for atoms at rest. Vzz is the tensor's principal value of largest size. A coupling is the size of eQVzz/h, for the isotope's tabulated quadrupole moment Q (Stone, IAEA, INDC(NDS)-0833, 2021). A site's number counts its element's sites in the structure's order.", "The gradients are those of the magnetic state, whose order, uneven filling of the orbitals or slight distortion can give a site a gradient or an asymmetry that the structure's symmetry forbids. Where it makes a site's atoms differ, the largest is given. An NQR line leaves out the hyperfine field of that order, which would split it.", "The remaining notes are on the crystal's structure and ground state.", "r²SCAN puts the magnetic metals Cr, Fe and Co too low in energy beside many of their compounds, so one that has been made can seem unstable, most of all where that element is among its competing phases.", "r²SCAN can give a metal moments that are too large, or that the real one lacks, and can choose the wrong order."], "caution": "Some of these results are doubtful; see the notes after them.", "structure": {"origin_choice": 2, "cell": {"a": 10.887}, "sites": [["Mo", "48f", 0.429, 0.125, 0.125], ["Co", "16c", 0, 0, 0], ["Co", "32e", 0.2051, 0.2051, 0.2051], ["C", "8b", 0.375, 0.375, 0.375]], "relaxed_in": "r²SCAN", "starting_structure": "a calculated one from the Materials Project"}, "values": {"sites": {"Mo": {"Vzz_1e21_V_per_m2": 5.71, "asymmetry": 0.21, "isotope": "95Mo", "quadrupole_coupling_size_MHz": 3.04, "highest_NQR_line_MHz": 0.904}, "Co1": {"Vzz_1e21_V_per_m2": -3.59, "asymmetry": 0.0, "Vzz_axis": "along ⟨111⟩", "isotope": "59Co", "quadrupole_coupling_size_MHz": 36.4, "highest_NQR_line_MHz": 7.81}, "Co2": {"Vzz_1e21_V_per_m2": -0.41, "asymmetry": 0.0, "Vzz_axis": "along ⟨111⟩", "isotope": "59Co", "quadrupole_coupling_size_MHz": 4.13, "highest_NQR_line_MHz": 0.885}, "C": {"Vzz_1e21_V_per_m2": 0.0}}}, "ground_state": {"method": "r²SCAN", "program": "dft", "energy_above_hull_meV_per_atom": 33, "magnetic_order": "ferromagnetic"}, "notes_on_the_results": {"notes": ["By Löwdin's projections, Co1's d orbitals hold 7.73 electrons, and dxy + dx²−y² − (dxz + dyz)/2 − dz² is −0.08, with z along the axis of Vzz; Co2's d orbitals hold 7.72 electrons, and dxy + dx²−y² − (dxz + dyz)/2 − dz² is −0.05, with z along the axis of Vzz. These counts move charge from anions to cations, so they compare only between sites with like neighbours, and to about 0.03 electron. A positive imbalance makes Vzz more positive, but uneven p orbitals, which aren't counted, often outweigh it.", "At Mo, a coarser mesh of k-points may change the gradient by up to a quarter, or by 0.04 × 10²¹ V/m² where it is small."]}, "run_times": {"this_property": ["r²SCAN single point with electric field gradients, 2 runs (26 atoms, spin-polarised): 37 s (6×6×6 k-mesh) and 55 s (7×7×7 k-mesh) on 16 vCPUs (AMD EPYC).", "r²SCAN single point (26 atoms, 7×7×7 k-mesh, spin-polarised): 48 s on 16 vCPUs (AMD EPYC).", "Together these used 37 vCPU-minutes."]}}